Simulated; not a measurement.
{"formula": "Sr3V2H2O5", "space_group": "Immm", "property": "surface energy and band edges", "of": {"face": "(0 0 1)", "termination": "O, with Sr at 0.14 Å beneath it as cut"}, "method": {"name": "r²SCAN on a slab, with HSE06 for the band edges that are marked so", "program": "dft", "known_error": "Magnets with a gap are untested, and on ten faces of other crystals ionisation energies were on average 0.8 eV too low in r²SCAN and 0.4 eV off in HSE06, and up to 1.7 and 1.1 too low."}, "notes": ["The slab was started in the crystal's magnetic order, and no other was tried at the face.", "The moments are sizes, for each element's outermost atoms, however deep those lie. Each is within a sphere whose radius is about 0.4 of its atom's shortest bond, so a change in that bond at the face changes the value by that alone.", "The cut breaks 14.0 Sr–O (2.49 Å) bonds per nm², for the two new faces together.", "The slab's atoms weren't shaken in DFT, so any distortion that orders the orbitals at the face may have been missed. In our tests with a U on six faces whose ions have a choice of orbitals, shaking lowered two surface energies, by 12 and 23%.", "The slab is bare and stoichiometric. A learned potential (PET-OMat) chose its cut and starting positions, from which r²SCAN relaxed it, with its middle held. A reconstruction may have been missed.", "The remaining notes are on the crystal's structure and ground state.", "r²SCAN can choose the wrong magnetic order, or give one to a crystal that really has none."], "caution": "The crystal's structure or ground state is in some doubt; see the notes after the results.", "structure": {"cell": {"a": 3.66, "b": 3.908, "c": 20.593}, "sites": [["Sr", "2a", 0, 0, 0], ["Sr", "4i", 0, 0, 0.1861], ["V", "4i", 0, 0, 0.4035], ["O", "2c", 0.5, 0.5, 0], ["O", "4i", 0, 0, 0.3071], ["O", "4j", 0.5, 0, 0.0951], ["H", "4j", 0.5, 0, 0.4037]], "relaxed_in": "r²SCAN", "starting_structure": "a calculated one from the Materials Cloud three-dimensional crystals database, as copied in the data set Massive Atomic Diversity", "slab": {"atoms": 48, "thickness_A": 20.6, "surface_cell": {"a": 5.35, "b": 5.35, "gamma": 86.2}}}, "values": {"surface_energy_J_per_m2": 0.75, "ionisation_energy_eV": 1.94, "electron_affinity_eV": 1.23, "ionisation_energy_hse06_eV": 3.14, "electron_affinity_hse06_eV": 0.52, "gap_at_face_eV": 0.71, "tensile_surface_stress_averaged_over_directions_N_per_m": 1.7, "outer_atoms_move_out_from_slab_middle_A": {"O": -0.01}, "moment_within_spheres_of_topmost_atoms_μB": {"V": 1.27}, "their_moment_within_spheres_in_the_crystal_μB": {"V": 1.27}}, "ground_state": {"method": "r²SCAN", "program": "dft", "energy_above_hull_meV_per_atom": 0, "magnetic_order": "antiferromagnetic"}, "notes_on_the_results": {"notes": ["The remaining notes are on the crystal's structure and ground state.", "Without a U, the gap in r²SCAN of a compound with moments on an open d shell can be several times too narrow."]}, "run_times": {"this_property": ["The learned potential PET-OMat, first guess at the structure, which DFT may not use (24 atoms): 10 s on 4 vCPUs (AMD EPYC).", "The learned potential PET-OMat, screening and relaxations of candidate slabs, 4 runs: from 58 s (at most 96 atoms, 1 face) to 6.8 min (at most 96 atoms, 10 faces) on 16 vCPUs, summing to 13 min.", "r²SCAN relaxation in a fixed cell, 10 runs (spin-polarised, cell with vacuum): from 12 s (24 atoms, 25 k-points, 3 steps) to 7.6 min (144 atoms, 6 k-points, 7 steps) on 16 vCPUs (AMD EPYC), summing to 36 min.", "r²SCAN single point, 21 runs (spin-polarised): from 12 s (24 atoms, 36 k-points, cell with vacuum) to 21 min (120 atoms, 42 k-points, cell with vacuum) on 16 vCPUs (AMD EPYC), summing to 70 min.", "r²SCAN single point (24 atoms, 9 k-points, spin-polarised, cell with vacuum): 21 s on 4 vCPUs (AMD EPYC).", "r²SCAN single point with band energies, 6 runs (spin-polarised): from 11 s (24 atoms, 80 k-points, bands at 1 k-point) to 14 min (144 atoms, 12 k-points, bands at 17 k-points, cell with vacuum) on 16 vCPUs (AMD EPYC), summing to 38 min.", "r²SCAN single point with band energies (24 atoms, 32 k-points, bands at 1 k-point, spin-polarised): 13 s on 4 vCPUs (AMD EPYC).", "HSE06 single point with band energies (24 atoms, 32 k-points, bands at 3 k-points, spin-polarised): 54 s on 16 vCPUs (AMD EPYC).", "HSE06 single point, 5 runs (spin-polarised, cell with vacuum): from 61 s (24 atoms, 9 k-points) to 19 min (96 atoms, 6 k-points) on 16 vCPUs (AMD EPYC), summing to 57 min.", "Together these used 57 vCPU-hours.", "These runs were for 5 cuts of its faces together."]}}